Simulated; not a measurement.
{"series": "Steps on NiAl(110)", "what_changes": "the step's direction", "about": "These values are gathered from the members' own records, and the series may have further members that aren't given here. A pair of members is compared in the methods that have both. The methods disagree on it if two put it in opposite orders, each by more than any stated margin, and it's otherwise too close to tell if one is within that margin. Signs are counted likewise. A percentage is null where the mean size is within the margin. Agreement between methods doesn't show that they're right.", "quantities": [{"quantity": "the step's energy with the widest terraces calculated, in meV/Å", "methods_and_checks": ["Single points in VASP on PBEsol's structures, each stretched to the method's own bulk lattice, at 0 K and with no reconstruction. The slabs are about 18 Å thick, with 0.3 eV of smearing. The method missed our check against eight measured ratios of step energies, with a median error of 14% in r²SCAN+rVV10."], "members": [{"member": "the step along [001]", "r²SCAN+rVV10": 103.6, "PBEsol": 101.1, "RPBE": 105.5, "LDA": 93.8}, {"member": "the step along [1-10]", "r²SCAN+rVV10": 121.1, "PBEsol": 115.1, "RPBE": 114.0, "LDA": 109.8}, {"member": "the step along [1-11]", "r²SCAN+rVV10": 150.9, "PBEsol": 138.8, "RPBE": 114.9, "LDA": 142.6}], "agreement": {"margin": 3.0, "all methods": {"on_each_member's_sign": {"agree": 3, "disagree": 0}, "on_each_pair's_order": {"agree": 2, "disagree": 0, "too_close_to_tell": 1}}, "PBEsol against r²SCAN+rVV10": {"on_each_member's_sign": {"agree": 3, "disagree": 0}, "on_each_pair's_order": {"agree": 3, "disagree": 0}, "mean_difference": -6.87, "mean_absolute_difference_as_percent_of_the_mean_size": 5.5, "mean_absolute_difference_in_changes_between_members_as_percent_of_their_mean_size": 20.3}, "RPBE against r²SCAN+rVV10": {"on_each_member's_sign": {"agree": 3, "disagree": 0}, "on_each_pair's_order": {"agree": 2, "disagree": 0, "too_close_to_tell": 1}, "mean_difference": -13.7, "mean_absolute_difference_as_percent_of_the_mean_size": 12.0, "mean_absolute_difference_in_changes_between_members_as_percent_of_their_mean_size": 80.1}, "LDA against r²SCAN+rVV10": {"on_each_member's_sign": {"agree": 3, "disagree": 0}, "on_each_pair's_order": {"agree": 3, "disagree": 0}, "mean_difference": -9.8, "mean_absolute_difference_as_percent_of_the_mean_size": 7.8, "mean_absolute_difference_in_changes_between_members_as_percent_of_their_mean_size": 6.3}}}]}